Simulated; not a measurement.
{"material": "amorphous SiO₂/largely crystalline HfO₂ with an oxide layer of 75% Ga and 25% Mo", "family": "dipole layers between amorphous silica and largely crystalline hafnia", "design": {"dopant": "Mo", "codopant": "Ga", "share": 75}, "added_cations_1e14_per_cm2": {"Ga": 5.44, "Mo": 1.81}, "method": "Learned potentials made this structure. NEP89 quenched the two films, and PET-MAD relaxed them, and then, with every mass set to 25 u, melted the middle of the stack at 5000 K, held it at 3200 K for 4.5 ps, cooled it to 1400 K in 9 ps and then to 100 K, and relaxed it. r²SCAN at 500 eV (PAW, Γ point, dipole correction) then relaxed it for up to 12 steps, towards 0.12 eV/Å. Atoms tagged 0 stayed where the potentials put them, and those tagged 2 moved as one body. The undoped stacks' and crystalline oxides' values were calculated beforehand in the DFT code, with the same PAW files. A threshold shift is the vacuum step of a blank, which is the same stack with a layer of HfO₂, less this stack's.", "check_against_measurements": "This method missed its check: for six elements, differences between mean shifts were 0.32 V off, where 0.25 was allowed and predicting no change gives 0.44. That supports a large change's direction, and not its size. The other quantities are unchecked. No measured shift was compared for Ga. No measured shift was compared for Mo.", "limits": "There is no silicon channel, gate metal or fixed charge, and the layer was put at the interface by hand. The potentials have no explicit long-range electrostatics. PET-MAD's energies favour large dipoles more than r²SCAN's do, so it probably exaggerates differences between layers. The slab's free faces can set its gap. The melt's height is fixed by an assumed volume for each oxide, which the added thickness mostly repeats.", "note": "This is one small glass. Its step scatters from glass to glass by 0.6 to 1.2 V, depending on the layer, so only the mean of many is a prediction. A state's shares are as the DFT code divides it among the atoms, and another division would give other shares.", "zero_of_the_shifts": "The blank only adds HfO₂ to HfO₂, which should shift nothing, yet its vacuum step lies 0.26 ± 0.05 V from that of the stack with no layer, for an unknown cause. So the zero of these shifts is unsure by about that much, and those from the blank were mostly more negative than the measured ones.", "threshold_shift_of_all_cells_V": {"mean": 0.204, "standard_error": 0.068, "cells": 126, "mean_from_the_stack_with_no_layer": 0.467}, "r2SCAN": {"vacuum_step_hafnia_less_silica_eV": -1.689, "slab_gap_eV": 3.374, "highest_filled_state_shares": {"O": 0.95, "Si": 0.0, "Hf": 0.05, "Mo": 0.0, "Ga": 0.0}, "lowest_empty_state_shares": {"O": 0.41, "Si": 0.01, "Hf": 0.03, "Mo": 0.54, "Ga": 0.01}, "threshold_shift_V": 0.145, "largest_force_left_eV_per_angstrom": 0.093, "dopants": {"Ga": {"effective_coordination_number": 3.97, "oxygen_bond_angstrom": 1.855, "share_of_its_oxygens_on_Si": 0.68, "share_of_its_oxygens_on_Hf": 0.18}, "Mo": {"effective_coordination_number": 3.92, "oxygen_bond_angstrom": 1.759, "share_of_its_oxygens_on_Si": 0.12, "share_of_its_oxygens_on_Hf": 0.38}}, "Si_O_Si_bridges": 40, "oxygens_on_one_Si": 16, "O_O_bonds": 0}, "structure_from_the_learned_potentials": {"cell_angstrom": [10.5, 10.5, 29.0], "elements": "O Si Si Si O O O Si O O O O O O O Si O O Si Si O O Si O O Si O O Si O Si O Si O Si O O O Si O O O O O Si Si O O O Si O O O O Si O O Si O O O O O Si O Si O Si Si Si O O O O O Hf O Hf O O Hf Hf Hf Hf Hf O O O Hf O O O O Hf O Hf O O O O O O O O O O O O O Hf O Hf Hf O Hf Hf O O O O Hf Hf O O O Hf O O Hf O Hf Hf Hf O O O Hf O O O O Hf O O O Mo Ga O Mo O O O Ga O O O O Ga Ga Ga O O O O Ga O O", "tags": "11101010011010101100010010001110100001111110111101101010100001010011101011112111111121212122222122121222122212212221111121112221112222112212212111111111111111111111111", "positions_angstrom": [[5.187, 8.628, 17.161], [5.838, 9.333, 10.186], [3.813, 8.62, 13.516], [6.634, 8.382, 7.432], [4.244, 9.883, 12.574], [3.826, 2.789, 8.747], [5.763, 1.531, 13.238], [9.465, 2.589, 8.2], [0.504, 2.255, 7.736], [9.196, 5.288, 13.133], [2.401, 7.89, 13.486], [0.215, 10.23, 7.693], [4.248, 9.177, 9.91], [9.564, 5.928, 6.012], [6.726, 3.675, 14.526], [0.152, 10.073, 6.058], [10.198, 7.92, 17.898], [3.9, 1.449, 11.212], [8.408, 1.641, 5.763], [4.251, 2.934, 7.207], [5.741, 6.997, 7.434], [6.136, 0.295, 10.877], [5.97, 5.375, 7.355], [7.142, 5.053, 6.291], [7.961, 4.728, 10.813], [5.689, 0.572, 6.025], [8.088, 7.968, 6.889], [10.138, 7.206, 8.323], [9.258, 2.414, 11.31], [8.181, 5.998, 15.643], [6.387, 4.773, 10.431], [8.391, 1.663, 7.398], [3.877, 2.905, 10.358], [6.766, 9.087, 8.874], [2.854, 0.858, 6.071], [1.548, 0.157, 5.399], [4.211, 0.313, 5.355], [1.586, 0.663, 9.856], [0.068, 7.63, 9.852], [10.2, 3.726, 11.448], [1.655, 7.89, 9.83], [9.441, 9.664, 13.071], [2.414, 3.293, 10.91], [4.683, 4.481, 6.908], [10.371, 9.954, 11.818], [6.223, 7.196, 12.368], [3.868, 9.372, 14.986], [9.051, 2.224, 9.719], [3.076, 2.492, 6.146], [8.761, 6.452, 14.179], [10.268, 1.161, 11.678], [6.43, 4.784, 8.791], [10.075, 6.381, 10.803], [9.149, 4.119, 7.803], [9.374, 5.132, 11.542], [2.651, 0.53, 7.681], [4.943, 7.482, 13.327], [9.586, 7.378, 6.789], [9.504, 0.503, 5.364], [8.792, 3.213, 5.364], [6.974, 1.133, 5.174], [5.306, 3.582, 10.769], [6.045, 9.573, 6.519], [5.088, 0.684, 12.05], [5.433, 1.809, 7.062], [8.686, 4.574, 6.309], [8.043, 1.395, 14.685], [7.144, 2.328, 13.73], [10.279, 9.229, 16.81], [1.196, 0.878, 8.315], [0.317, 3.56, 14.887], [10.424, 8.464, 5.892], [8.506, 2.529, 20.162], [6.882, 7.489, 18.348], [1.56, 2.555, 20.122], [8.566, 6.354, 18.35], [10.279, 1.178, 22.01], [3.327, 3.93, 19.677], [3.21, 7.695, 18.324], [7.136, 4.938, 17.784], [5.04, 1.234, 18.527], [10.32, 3.906, 19.672], [10.296, 9.128, 19.765], [6.804, 9.084, 19.659], [6.779, 4.957, 23.399], [1.582, 5.061, 19.871], [5.03, 8.909, 23.764], [5.118, 5.099, 19.639], [5.031, 7.541, 22.293], [6.466, 8.375, 11.324], [3.275, 3.706, 21.813], [6.779, 6.424, 22.004], [10.282, 3.706, 21.816], [10.279, 4.955, 23.402], [3.277, 1.177, 22.008], [8.496, 1.24, 18.56], [5.026, 3.659, 23.764], [1.532, 8.905, 23.765], [10.325, 5.308, 18.098], [10.278, 6.425, 22.009], [8.901, 9.487, 16.089], [1.531, 3.658, 23.776], [1.528, 0.848, 23.826], [8.529, 0.852, 23.825], [3.344, 2.532, 18.254], [8.525, 6.103, 23.823], [6.786, 3.704, 21.816], [5.03, 0.85, 23.818], [10.037, 7.357, 14.452], [5.03, 2.29, 22.292], [6.786, 8.954, 21.81], [1.624, 1.292, 18.439], [1.528, 7.54, 22.29], [1.528, 6.102, 23.823], [8.53, 7.542, 22.291], [1.535, 6.456, 18.355], [5.037, 7.812, 20.113], [5.056, 2.586, 20.159], [6.807, 2.408, 18.252], [1.372, 7.74, 20.07], [10.279, 10.202, 23.396], [3.294, 9.19, 19.691], [3.292, 0.052, 18.19], [5.115, 5.797, 16.262], [3.281, 6.426, 22.009], [6.781, 10.205, 23.395], [10.281, 8.954, 21.809], [1.49, 10.31, 19.914], [6.809, 3.885, 19.634], [8.666, 7.743, 20.08], [1.528, 2.293, 22.3], [8.531, 2.294, 22.297], [3.278, 10.202, 23.395], [8.534, 3.66, 23.774], [10.235, 2.419, 18.292], [8.525, 5.056, 19.893], [3.278, 4.954, 23.4], [6.783, 1.176, 22.005], [6.648, 9.501, 14.773], [5.031, 6.102, 23.826], [8.532, 8.908, 23.766], [4.987, 6.653, 18.296], [3.278, 8.954, 21.808], [3.203, 5.214, 17.983], [5.082, 10.301, 19.957], [5.348, 9.819, 15.925], [1.262, 7.648, 14.879], [3.147, 3.729, 15.2], [1.716, 2.627, 14.952], [5.135, 1.008, 16.39], [6.87, 10.439, 18.11], [1.568, 1.523, 16.337], [1.782, 1.632, 11.557], [1.951, 1.75, 13.41], [8.584, 10.311, 19.963], [7.505, 7.113, 13.34], [10.327, 10.419, 17.982], [8.444, 10.148, 14.476], [2.499, 9.384, 10.372], [3.352, 5.287, 16.079], [1.524, 9.951, 11.931], [5.837, 5.945, 11.403], [7.986, 2.455, 12.297], [9.931, 9.012, 10.551], [6.741, 4.876, 15.905], [1.899, 6.405, 16.129], [1.116, 9.122, 15.98]]}, "structure_after_r2SCAN": {"cell_angstrom": [10.5, 10.5, 29.0], "elements": "O Si Si Si O O O Si O O O O O O O Si O O Si Si O O Si O O Si O O Si O Si O Si O Si O O O Si O O O O O Si Si O O O Si O O O O Si O O Si O O O O O Si O Si O Si Si Si O O O O O Hf O Hf O O Hf Hf Hf Hf Hf O O O Hf O O O O Hf O Hf O O O O O O O O O O O O O Hf O Hf Hf O Hf Hf O O O O Hf Hf O O O Hf O O Hf O Hf Hf Hf O O O Hf O O O O Hf O O O Mo Ga O Mo O O O Ga O O O O Ga Ga Ga O O O O Ga O O", "tags": "11101010011010101100010010001110100001111110111101101010100001010011101011112111111121212122222122121222122212212221111121112221112222112212212111111111111111111111111", "positions_angstrom": [[5.605, 8.489, 17.065], [5.906, 9.272, 10.22], [3.954, 8.505, 13.45], [6.634, 8.382, 7.432], [4.344, 9.828, 12.586], [3.826, 2.789, 8.747], [5.848, 1.459, 13.238], [9.465, 2.589, 8.2], [0.504, 2.255, 7.736], [9.354, 5.134, 13.06], [2.572, 7.738, 13.315], [0.215, 10.23, 7.693], [4.314, 9.095, 9.967], [9.564, 5.928, 6.012], [6.889, 3.572, 14.466], [0.152, 10.073, 6.058], [10.543, 7.758, 17.74], [3.986, 1.396, 11.181], [8.408, 1.641, 5.763], [4.251, 2.934, 7.207], [5.741, 6.997, 7.434], [6.221, 0.23, 10.896], [5.97, 5.375, 7.355], [7.142, 5.053, 6.291], [8.065, 4.65, 10.745], [5.689, 0.572, 6.025], [8.088, 7.968, 6.889], [10.138, 7.206, 8.323], [9.328, 2.306, 11.275], [8.476, 5.851, 15.584], [6.476, 4.706, 10.416], [8.391, 1.663, 7.398], [3.959, 2.871, 10.356], [6.766, 9.087, 8.874], [2.854, 0.858, 6.071], [1.548, 0.157, 5.399], [4.211, 0.313, 5.355], [1.613, 0.658, 9.848], [0.14, 7.569, 9.827], [10.299, 3.603, 11.356], [1.724, 7.834, 9.764], [9.578, 9.534, 13.058], [2.516, 3.279, 10.943], [4.683, 4.481, 6.908], [10.472, 9.864, 11.796], [6.396, 7.114, 12.354], [3.988, 9.151, 14.969], [9.074, 2.137, 9.697], [3.076, 2.492, 6.146], [8.977, 6.318, 14.095], [10.33, 1.063, 11.667], [6.43, 4.784, 8.791], [10.199, 6.286, 10.76], [9.149, 4.119, 7.803], [9.494, 5.021, 11.461], [2.651, 0.53, 7.681], [5.129, 7.412, 13.315], [9.586, 7.378, 6.789], [9.504, 0.503, 5.364], [8.792, 3.213, 5.364], [6.974, 1.133, 5.174], [5.406, 3.509, 10.753], [6.045, 9.573, 6.519], [5.158, 0.634, 12.042], [5.433, 1.809, 7.062], [8.686, 4.574, 6.309], [8.188, 1.283, 14.626], [7.264, 2.208, 13.694], [10.585, 9.087, 16.683], [1.196, 0.878, 8.315], [0.558, 3.427, 14.998], [10.424, 8.464, 5.892], [8.933, 2.3, 20.039], [7.324, 7.36, 18.224], [1.993, 2.324, 19.995], [8.962, 6.168, 18.226], [10.726, 0.923, 21.877], [3.738, 3.702, 19.543], [3.671, 7.436, 18.206], [7.349, 4.868, 17.711], [5.492, 1.003, 18.419], [10.74, 3.701, 19.541], [10.732, 8.91, 19.63], [7.235, 8.9, 19.563], [7.226, 4.702, 23.265], [2.007, 4.834, 19.742], [5.478, 8.654, 23.63], [5.492, 4.88, 19.553], [5.478, 7.286, 22.159], [6.601, 8.301, 11.308], [3.722, 3.451, 21.679], [7.226, 6.17, 21.871], [10.73, 3.451, 21.682], [10.726, 4.7, 23.268], [3.724, 0.922, 21.874], [8.932, 1.043, 18.442], [5.473, 3.404, 23.63], [1.979, 8.65, 23.631], [10.727, 5.137, 17.993], [10.725, 6.17, 21.875], [9.162, 9.444, 16.078], [1.978, 3.404, 23.642], [1.975, 0.593, 23.692], [8.976, 0.597, 23.691], [3.783, 2.297, 18.139], [8.972, 5.848, 23.689], [7.233, 3.449, 21.682], [5.477, 0.595, 23.684], [10.265, 7.206, 14.336], [5.477, 2.036, 22.158], [7.234, 8.699, 21.676], [2.068, 1.07, 18.32], [1.975, 7.285, 22.156], [1.975, 5.847, 23.689], [8.977, 7.287, 22.157], [1.965, 6.232, 18.223], [5.49, 7.584, 19.986], [5.507, 2.35, 20.032], [7.257, 2.259, 18.092], [1.804, 7.509, 19.92], [10.726, 9.947, 23.262], [3.728, 8.945, 19.555], [3.728, -0.185, 18.058], [5.437, 5.734, 16.098], [3.728, 6.171, 21.875], [7.228, 9.95, 23.261], [10.728, 8.7, 21.675], [1.932, 10.078, 19.787], [7.203, 3.671, 19.517], [9.116, 7.496, 19.962], [1.975, 2.038, 22.166], [8.978, 2.04, 22.164], [3.725, 9.947, 23.261], [8.981, 3.405, 23.64], [10.67, 2.24, 18.166], [8.922, 4.816, 19.728], [3.725, 4.699, 23.266], [7.23, 0.921, 21.871], [6.848, 9.33, 14.611], [5.478, 5.847, 23.692], [8.98, 8.654, 23.632], [5.478, 6.42, 18.182], [3.725, 8.699, 21.674], [3.583, 4.959, 17.814], [5.484, 10.073, 19.862], [5.548, 9.614, 15.773], [1.496, 7.462, 14.752], [3.408, 3.649, 15.001], [1.978, 2.525, 14.89], [5.52, 0.794, 16.285], [7.279, 10.304, 18.102], [1.991, 1.366, 16.234], [1.841, 1.62, 11.496], [2.049, 1.656, 13.331], [9.047, 10.087, 19.843], [7.694, 6.979, 13.3], [10.764, 10.24, 17.87], [8.61, 10.04, 14.462], [2.563, 9.3, 10.366], [3.701, 5.169, 15.931], [1.613, 9.859, 11.897], [5.966, 5.863, 11.418], [8.056, 2.369, 12.249], [10.003, 8.933, 10.535], [7.02, 4.754, 15.819], [2.232, 6.271, 16.005], [1.36, 8.982, 15.771]]}, "run_times": ["melt and quench of 2 cells with the learned potential PET-MAD, 64 runs (167 atoms): 2,276 to 6,122 s each on 4 vCPUs (AMD EPYC, Intel Xeon).", "r²SCAN relaxation, 128 runs (167 atoms): 87 to 890 s each on 16 vCPUs (AMD EPYC, Intel Xeon).", "HSE06 single point, 4 runs (167 atoms): 673 to 1,024 s each on 16 vCPUs (AMD EPYC, Intel Xeon)."]}